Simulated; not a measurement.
{"formula": "Y3Mg2TiS8", "space_group": "R-3m", "property": "Bader charges", "method": {"name": "r²SCAN, with Bader's analysis of the density", "program": "our DFT code", "known_error": "In our tests on over 100 crystals, our DFT code's and VASP's mean charges of an element differed by 0.01 e in the median, and by about 0.3 e at most, in perchlorates, where our DFT code's match a calculation with all the electrons."}, "notes": ["A Bader charge is not an oxidation state: in a salt it's usually smaller, and in an alloy it also counts how the atoms share the space.", "Our own script averages the atoms' charges, and gives any maximum of the density on a bond between two like atoms of a non-metal or metalloid to those atoms.", "The remaining notes are on the crystal's structure and ground state.", "r²SCAN can choose the wrong magnetic order, or give one to a crystal that really has none."], "caution": "The crystal's structure or ground state is in some doubt; see the notes after the results.", "values": {"mean_charges_e": {"Y": 2.04, "Mg": 1.69, "Ti": 1.75, "S": -1.41}, "mean_basin_volumes_Å3": {"Y": 14.1, "Mg": 6.8, "Ti": 10.4, "S": 32.8}}, "structure": {"cell": {"a": 7.798, "c": 18.72}, "sites": [["Y", "9d", 0.5, 0, 0.5], ["Mg", "6c", 0, 0, 0.3752], ["Ti", "3a", 0, 0, 0], ["S", "6c", 0, 0, 0.2456], ["S", "18h", 0.1555, 0.8445, 0.0785]], "relaxed_in": "r²SCAN", "starting_structure": "a calculated one from the Materials Project"}, "ground_state": {"method": "r²SCAN", "program": "our DFT code", "energy_above_hull_meV_per_atom": 47, "magnetic_order": "ferromagnetic", "kind_of_order_is_decided_in_this_method": false}, "notes_on_the_results": {"notes": ["The remaining notes are on the crystal's structure and ground state.", "The magnetic order is undecided, since the lowest states are too close to rank with confidence.", "The gap depends on the order: in r²SCAN and on the same k-points, another state, with opposed spins and no net moment, has a gap that is 0.11 eV wider.", "Without a U, the gap in r²SCAN of a compound with moments on an open d shell can be several times too narrow."]}, "run_times": {"this_property": ["Our DFT code, r²SCAN single point with Bader charges (14 atoms, 128 k-points, spin-polarised): 47 s on 4 vCPUs (AMD EPYC)."]}}